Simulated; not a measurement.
{"formula": "C4H15NO12Si5", "space_group": "P2_1", "property": "electric field gradients and quadrupole couplings", "method": {"name": "r²SCAN+rVV10", "program": "dft", "known_error": "In our tests on 74 crystals, 83 quadrupole couplings of various elements lay typically 10% from the measured ones, and within 25% four times in five, though small ones can be far off."}, "notes": ["The gradients are for atoms at rest. Vzz is the tensor's principal value of largest size. A coupling is the size of eQVzz/h, for the isotope's tabulated quadrupole moment Q (Stone, IAEA, INDC(NDS)-0833, 2021). A site's number counts its element's sites in the structure's order.", "Our tests had no ²H, and no ¹⁴N in a molecule. Where water or a CH₃, NH₃ or NH₄ group turns, a measured coupling is an average, and can be far smaller.", "The remaining notes are on the crystal's structure and ground state.", "The gap in r²SCAN+rVV10 is typically 20 to 30% too narrow, by our tests."], "caution": "Some of these results are doubtful; see the notes after them.", "values": {"sites": {"N": {"Vzz_1e21_V_per_m2": -0.43, "asymmetry": 0.55, "Vzz_axis": "towards a neighbouring C", "isotope": "14N", "quadrupole_coupling_size_MHz": 0.212, "highest_NQR_line_MHz": 0.188}, "H1": {"Vzz_1e21_V_per_m2": 2.79, "asymmetry": 0.09, "isotope": "2H", "quadrupole_coupling_size_MHz": 0.193, "highest_NQR_line_MHz": 0.149}, "H2": {"Vzz_1e21_V_per_m2": 2.63, "asymmetry": 0.08, "isotope": "2H", "quadrupole_coupling_size_MHz": 0.182, "highest_NQR_line_MHz": 0.14}, "H3": {"Vzz_1e21_V_per_m2": 2.71, "asymmetry": 0.1, "isotope": "2H", "quadrupole_coupling_size_MHz": 0.187, "highest_NQR_line_MHz": 0.145}, "H4": {"Vzz_1e21_V_per_m2": 2.64, "asymmetry": 0.09, "isotope": "2H", "quadrupole_coupling_size_MHz": 0.183, "highest_NQR_line_MHz": 0.141}, "H5": {"Vzz_1e21_V_per_m2": 2.69, "asymmetry": 0.09, "isotope": "2H", "quadrupole_coupling_size_MHz": 0.186, "highest_NQR_line_MHz": 0.143}, "H6": {"Vzz_1e21_V_per_m2": 2.54, "asymmetry": 0.05, "isotope": "2H", "quadrupole_coupling_size_MHz": 0.176, "highest_NQR_line_MHz": 0.134}, "H7": {"Vzz_1e21_V_per_m2": 2.74, "asymmetry": 0.07, "isotope": "2H", "quadrupole_coupling_size_MHz": 0.189, "highest_NQR_line_MHz": 0.145}, "H8": {"Vzz_1e21_V_per_m2": 2.66, "asymmetry": 0.06, "isotope": "2H", "quadrupole_coupling_size_MHz": 0.184, "highest_NQR_line_MHz": 0.141}, "H9": {"Vzz_1e21_V_per_m2": 2.8, "asymmetry": 0.03, "isotope": "2H", "quadrupole_coupling_size_MHz": 0.193, "highest_NQR_line_MHz": 0.146}, "H10": {"Vzz_1e21_V_per_m2": 2.66, "asymmetry": 0.08, "isotope": "2H", "quadrupole_coupling_size_MHz": 0.184, "highest_NQR_line_MHz": 0.142}, "H11": {"Vzz_1e21_V_per_m2": 2.7, "asymmetry": 0.09, "isotope": "2H", "quadrupole_coupling_size_MHz": 0.187, "highest_NQR_line_MHz": 0.144}, "H12": {"Vzz_1e21_V_per_m2": 2.76, "asymmetry": 0.1, "isotope": "2H", "quadrupole_coupling_size_MHz": 0.19, "highest_NQR_line_MHz": 0.148}, "H13": {"Vzz_1e21_V_per_m2": 2.71, "asymmetry": 0.09, "isotope": "2H", "quadrupole_coupling_size_MHz": 0.187, "highest_NQR_line_MHz": 0.145}, "H14": {"Vzz_1e21_V_per_m2": 2.73, "asymmetry": 0.09, "isotope": "2H", "quadrupole_coupling_size_MHz": 0.189, "highest_NQR_line_MHz": 0.146}, "H15": {"Vzz_1e21_V_per_m2": 2.74, "asymmetry": 0.09, "isotope": "2H", "quadrupole_coupling_size_MHz": 0.189, "highest_NQR_line_MHz": 0.146}, "Si1": {"Vzz_1e21_V_per_m2": -2.11, "asymmetry": 0.16}, "Si2": {"Vzz_1e21_V_per_m2": -1.91, "asymmetry": 0.09}, "Si3": {"Vzz_1e21_V_per_m2": -0.51, "asymmetry": 0.94}, "Si4": {"Vzz_1e21_V_per_m2": -1.82, "asymmetry": 0.63}, "Si5": {"Vzz_1e21_V_per_m2": -3.51, "asymmetry": 0.08}, "C1": {"Vzz_1e21_V_per_m2": 4.44, "asymmetry": 0.13}, "C2": {"Vzz_1e21_V_per_m2": 4.04, "asymmetry": 0.08}, "C3": {"Vzz_1e21_V_per_m2": 3.95, "asymmetry": 0.05}, "C4": {"Vzz_1e21_V_per_m2": 4.13, "asymmetry": 0.05}, "O1": {"Vzz_1e21_V_per_m2": 10.3, "asymmetry": 0.4, "isotope": "17O", "quadrupole_coupling_size_MHz": 6.37, "highest_NQR_line_MHz": 1.86}, "O2": {"Vzz_1e21_V_per_m2": 8.46, "asymmetry": 0.31, "isotope": "17O", "quadrupole_coupling_size_MHz": 5.24, "highest_NQR_line_MHz": 1.54}, "O3": {"Vzz_1e21_V_per_m2": 8.88, "asymmetry": 0.21, "isotope": "17O", "quadrupole_coupling_size_MHz": 5.5, "highest_NQR_line_MHz": 1.63}, "O4": {"Vzz_1e21_V_per_m2": 8.77, "asymmetry": 0.26, "isotope": "17O", "quadrupole_coupling_size_MHz": 5.43, "highest_NQR_line_MHz": 1.61}, "O5": {"Vzz_1e21_V_per_m2": 10.5, "asymmetry": 0.53, "isotope": "17O", "quadrupole_coupling_size_MHz": 6.5, "highest_NQR_line_MHz": 1.86}, "O6": {"Vzz_1e21_V_per_m2": 10.9, "asymmetry": 0.31, "isotope": "17O", "quadrupole_coupling_size_MHz": 6.78, "highest_NQR_line_MHz": 2.0}, "O7": {"Vzz_1e21_V_per_m2": 4.58, "asymmetry": 0.05, "isotope": "17O", "quadrupole_coupling_size_MHz": 2.84, "highest_NQR_line_MHz": 0.85}, "O8": {"Vzz_1e21_V_per_m2": 8.51, "asymmetry": 0.25, "isotope": "17O", "quadrupole_coupling_size_MHz": 5.26, "highest_NQR_line_MHz": 1.56}, "O9": {"Vzz_1e21_V_per_m2": 9.43, "asymmetry": 0.08, "isotope": "17O", "quadrupole_coupling_size_MHz": 5.84, "highest_NQR_line_MHz": 1.75}, "O10": {"Vzz_1e21_V_per_m2": 9.49, "asymmetry": 0.07, "isotope": "17O", "quadrupole_coupling_size_MHz": 5.88, "highest_NQR_line_MHz": 1.76}, "O11": {"Vzz_1e21_V_per_m2": 9.48, "asymmetry": 0.06, "isotope": "17O", "quadrupole_coupling_size_MHz": 5.87, "highest_NQR_line_MHz": 1.76}, "O12": {"Vzz_1e21_V_per_m2": 8.73, "asymmetry": 0.23, "isotope": "17O", "quadrupole_coupling_size_MHz": 5.4, "highest_NQR_line_MHz": 1.61}}}, "structure": {"cell": {"a": 8.563, "b": 9.174, "c": 8.865, "beta": 93.79}, "sites": [["N", "2a", 0.2411, -0.0086, 0.2279], ["H", "2a", -0.0041, 0.9689, 0.2145], ["H", "2a", 0.0735, 1.0465, 0.0514], ["H", "2a", 0.1406, 0.145, 0.3701], ["H", "2a", 0.0947, 0.8548, 0.0884], ["H", "2a", 0.2206, 0.2186, 0.205], ["H", "2a", 0.166, 0.5172, 0.1448], ["H", "2a", 0.1635, 0.8826, 0.4181], ["H", "2a", 0.2767, 0.3483, 0.9796], ["H", "2a", 0.2837, 0.6018, 0.9614], ["H", "2a", 0.3546, 0.0687, 0.0414], ["H", "2a", 0.3482, 0.159, 0.3611], ["H", "2a", 0.2683, 0.7727, 0.2934], ["H", "2a", 0.373, 0.8763, 0.0745], ["H", "2a", 0.372, -0.1007, 0.4153], ["H", "2a", 0.4821, 0.0017, 0.1939], ["Si", "2a", 0.0278, 1.0074, 0.6791], ["Si", "2a", 0.2667, 0.7601, 0.7464], ["Si", "2a", 0.2695, 0.5031, 0.5288], ["Si", "2a", 0.2888, 0.2319, 0.7511], ["Si", "2a", 0.456, 0.4948, 0.2281], ["C", "2a", 0.09, 0.9632, 0.1382], ["C", "2a", 0.2372, 0.1399, 0.2966], ["C", "2a", 0.2631, 0.8784, 0.3483], ["C", "2a", 0.3731, -0.0162, 0.1263], ["O", "2a", 0.0638, 0.5551, 0.1782], ["O", "2a", 0.0845, 0.5031, 0.477], ["O", "2a", 0.1087, 0.8478, 0.6912], ["O", "2a", 0.1637, 0.1273, 0.6585], ["O", "2a", 0.2301, 0.2672, 0.9156], ["O", "2a", 0.2246, 0.6716, 0.893], ["O", "2a", 0.3314, 0.4819, 0.0881], ["O", "2a", 0.3165, 0.6575, 0.607], ["O", "2a", 0.3078, 0.378, 0.6524], ["O", "2a", 0.3742, 0.4744, 0.3882], ["O", "2a", 0.4098, 0.8714, 0.7789], ["O", "2a", 0.4589, 0.1538, 0.7636]], "relaxed_in": "r²SCAN+rVV10", "starting_structure": "a calculated one from the Open Quantum Materials Database"}, "ground_state": {"method": "r²SCAN+rVV10", "program": "dft", "energy_above_hull_meV_per_atom": 57, "magnetic_order": "none"}, "notes_on_the_results": {"notes": ["By Löwdin's projections, N's p orbital along the axis of Vzz holds 1.23 electrons, and the two across it 1.22 each on average. These counts move charge from anions to cations, so they compare only between sites with like neighbours, and to about 0.03 electron. In our tests an imbalance of under 0.2 electron followed the gradient poorly.", "Where the asymmetry is near 1, Vzz's sign and axis say little.", "The remaining notes are on the crystal's structure and ground state.", "The crystal's relaxation moved far from the starting structure."]}, "run_times": {"this_property": ["r²SCAN+rVV10 single point with electric field gradients (74 atoms, 60 k-points): 40 s on 16 vCPUs (AMD EPYC).", "r²SCAN+rVV10 single point (74 atoms, 60 k-points): 63 s on 16 vCPUs (AMD EPYC).", "Together these used 27 vCPU-minutes."]}}